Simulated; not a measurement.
{"formula": "Pd5Pt2Zn", "space_group": "Pbam", "property": "plasma frequency and Fermi velocity", "method": {"name": "r²SCAN", "program": "The DFT code and BoltzTraP2 26.3.1", "known_error": "In our tests on 28 metals, its plasma frequencies missed the measured ones by 13% in the median and were mostly too high, most of all in the magnets Fe and FeSn, at 1.7 and 2.6 times the measured."}, "notes": ["BoltzTraP2 interpolated the bands from 7191 irreducible k-points. The sums over the Fermi surface are at 300 K, without spin–orbit coupling. The plasma frequency is Drude's, unscreened. All electrons are taken to have one mean free path λ, which isn't calculated. Correlations that make electrons heavier are left out."], "structure": {"cell": {"a": 5.481, "b": 10.956, "c": 3.941}, "sites": [["Pd", "2a", 0, 0, 0], ["Pd", "4g", 0.0183, 0.2546, 0], ["Pd", "4h", 0.2332, 0.6211, 0.5], ["Pt", "4h", 0.2359, 0.8738, 0.5], ["Zn", "2c", 0, 0.5, 0]], "relaxed_in": "r²SCAN", "starting_structure": "a calculated one from the Alexandria database"}, "values": {"plasma_frequency_eV": 4.36, "rms_fermi_velocity_1e5_m_per_s": 2.89, "resistivity_times_mean_free_path_1e-16_ohm_m2": 9.35, "lowest_plasma_frequency_eV": 4.08, "highest_plasma_frequency_eV": 4.79, "resistivity_times_mean_free_path_along_best_axis_1e-16_ohm_m2": 8.29, "resistivity_times_mean_free_path_along_worst_axis_1e-16_ohm_m2": 10.3}, "ground_state": {"method": "r²SCAN", "program": "dft", "energy_above_hull_meV_per_atom": 6, "magnetic_order": "none"}, "notes_on_the_results": {"notes": ["The plasma frequency is 4.79 eV along a, 4.18 along b and 4.08 along c, with a root mean square of 4.36. On their own k-mesh, these sums have 1.29 states per eV and atom at the Fermi level.", "The resistivity times λ is 8.29 × 10⁻¹⁶ Ω m² along a, 9.69 along c and 10.3 along b, with a harmonic mean of 9.35."]}, "run_times": {"this_property": ["r²SCAN single point with band energies, 28 runs (16 atoms, 180 k-points): from 20 s (bands at 64 k-points) to 62 s (bands at 553 k-points) on 16 vCPUs (Intel Xeon), summing to 18 min.", "BoltzTraP2, band interpolation and Boltzmann transport, 5 runs (16 atoms, 16 bands): from 8 s (64 irreducible k-points) to 50 s (2,652 irreducible k-points) on 4 vCPUs (Intel Xeon), summing to 95 s.", "BoltzTraP2, band interpolation and Boltzmann transport (16 atoms, 16 bands, 7,191 irreducible k-points): 3.1 min on 32 vCPUs (Intel Xeon).", "Together these used 6.5 vCPU-hours."]}}